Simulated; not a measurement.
{"formula": "AlP", "crystal": "AlP", "space_group": "F-43m", "property": "how much a point defect lowers the lattice thermal conductivity", "of": {"defect": "Ni between the atoms", "charge": 0, "unpaired_electrons": 0, "masses_amu": {"Ni": 58.7}, "1e20_per_cm3_as_percent_of_the_atoms": 0.2}, "series": ["Defects between the atoms in AlP, at a charge of 0, as scatterers of heat", "Ni between the atoms in AlP, at each charge, as a scatterer of heat", "Ni between the atoms in different crystals, at a charge of 0, as a scatterer of heat"], "method": {"programs": "VASP 6.6.1 for the forces, phono3py 4.13 for three-phonon scattering and the Boltzmann equation, FourPhonon 1.3 for four-phonon scattering, and our own scripts for the sum over the three lowest branches, isotope scattering (by Tamura's formula), relaxations, force constants and T-matrix", "steps": ["The defect's spin and starting structure were taken from a separate search of ours in VASP, among several structures. By that search's energies in r²SCAN, set against HSE06's band edges, this is its stable charge for Fermi levels from 0.75 to 2.28 eV above the valence-band top, in a gap of 2.28 eV.", "It was relaxed in r²SCAN in supercells of 64 and 216 sites, and from r²SCAN's structure in HSE06 and in PBEsol in 64, each at that method's own lattice constants. Since one k-point can distort a defect in the small supercell, r²SCAN relaxed it there with 4 symmetric ones, and the force that one alone then leaves was taken out of the other two methods' relaxations. Its distances and stretching constants are given for the large supercell in r²SCAN, and for the small one in the other two.", "In each of those, force constants were calculated for the guest and its first neighbours, and for any far-moved or spin-bearing atoms and their neighbours, by moves of ±0.02 Å, with symmetry used for equivalent atoms. HSE06 and PBEsol take the change from the small supercell to the large one from r²SCAN. Further out, to about 11 Å, the change in the force constants comes from the defect's strain and the pure crystal's third-order constants.", "Each phonon's rate of scattering is the T-matrix's, which holds to all orders for one defect in an endless crystal (after Mingo and others, 2010). It's averaged over the defect's orientations, multiplied by the concentration, and added to the phonon's other rates. A rate that is given for a frequency is a weighted mean over the phonons within about 12% of it, each scaled to it as the fourth power (or within about 20% and as the square, for the pure crystal's). So near a sharp resonance it can be far from the rate at that very frequency. Mass and bonds interfere, so their separate parts don't add up to the whole. A resonance here is a frequency at which one scattering channel's phase shift rises through an odd multiple of π/2, where that channel scatters as strongly as it can. It may be sharp or very broad, and is counted only if the shift goes on by at least 0.1π before it falls back. The shifts are found with the crystal's spectrum smoothed over about 0.2% of its highest frequency, so a resonance that needs a sharper feature of that spectrum, such as a flat band's edge, isn't counted. In 200 tests on coarser grids of frequencies and wavevectors, 96% gave the same result within 3%. In the others the lowest resonance moved by up to 60%, or was found on only one grid.", "The pure crystal was relaxed in each method, at 0 K and with no thermal expansion. HSE06's was relaxed in r²SCAN with the hybrid's change in the forces and stress added, as found in a supercell of 64 atoms.", "Its harmonic force constants come from moving each atom by ±0.02 Å, in r²SCAN in a supercell of 216 atoms. HSE06's and PBEsol's are those, plus the method's own difference from r²SCAN in 64 atoms. Each supercell has one k-point, away from Γ, and a cutoff of 420 eV. The dipoles' long-range part has VASP's Born charges in PBEsol, and the electronic permittivity in r²SCAN from our DFT code. It's multiplied by 1.00 in HSE06 and 0.90 in PBEsol, as fitted to their distant force constants.", "Its third- and fourth-order constants were fitted to the forces in small, randomly shaken supercells, in r²SCAN and in PBEsol. HSE06 has no fit of its own. It takes r²SCAN's, with the third order multiplied by 1.00, the ratio of the two methods' cubic forces in one shaken supercell.", "The conductivity is the lattice's alone, with three-phonon, four-phonon and natural isotope scattering, and is a mean over directions unless one is named. Relaxation times were summed over a mesh of 29,791 wavevectors, except in the three lowest branches, which our own script summed over 6,000 distinct ones that crowd towards Γ. There the three- and four-phonon rates are interpolated, with the three-phonon ones near Γ calculated on meshes two and four times as fine. For longer waves than were calculated, both are taken to fall as the square of the frequency. What the full solution of the Boltzmann equation adds to the relaxation times' result was taken from a mesh of 9,261 wavevectors, and the tunnelling between branches was added."], "known_error": "This method missed our pass mark against measurements at 300 K. For 11 impurities that give few free carriers, r²SCAN's added thermal resistivity is typically off by a factor of 1.6, either way, where the mark was 1.5. The worst three are off by 2.5 to 3, and the conductivity itself typically by 22%. Of 21 pairs of their samples that differ clearly, 15 are in the right order. A twelfth impurity gave no result. No interstitial is in that check. The change in the force constants is cut off beyond the nearest atoms, in every method alike. Against r²SCAN's own forces for a frozen sound wave, on ten dopants, that put the bonds' part of the scattering off by about 10% in the middle of the acoustic band, and by a typical factor of 1.5 (2.7 at worst) at the lowest frequencies tested, either way. Against published calculations of 12 defects, r²SCAN's added resistivity is within 40% for nine. For three shallow dopants it's about two to four times smaller than theirs, which we haven't explained."}, "results": {"r²SCAN": {"mean_conductivity_at_300_K_W_per_m_K": {"pure": 107, "1e17 per cm³": 107, "1e18 per cm³": 105, "1e19 per cm³": 97.4, "1e20 per cm³": 64.9, "1e21 per cm³": 24.2}, "defects_per_cm3_that_lower_it_by": {"a tenth": 1.1e+19, "half": 1.7e+20}, "with_1e20_defects_per_cm3": {"fall_at_300_K_percent": 40, "added_thermal_resistivity_at_300_K_m_K_per_kW": 6.1, "conductivity_at_300_K_with_part_of_the_scattering_W_per_m_K": {"the change of the bonds alone, as if the guest had no mass": 72.6}, "other_conductivities_W_per_m_K": {"at 200 K": {"pure": 195, "with_defects": 93.0}, "at 400 K": {"pure": 73.8, "with_defects": 50.1}, "at 600 K": {"pure": 44.3, "with_defects": 34.0}, "with boundaries that limit free paths to 20 nm, at 300 K": {"pure": 14.5, "with_defects": 12.4}, "with boundaries that limit free paths to 100 nm, at 300 K": {"pure": 37.5, "with_defects": 27.4}, "with boundaries that limit free paths to 1000 nm, at 300 K": {"pure": 76.3, "with_defects": 47.6}}, "below_which_half_of_the_heat_is_carried_by_relaxation_times_at_300_K": {"frequency_THz": {"pure": 3.4}, "free_path_nm": {"pure": 190}}, "mean_scattering_rates_of_phonons_at_300_K_per_ns": {"1 THz": {"by_the_defects": 1.1, "by_their_bonds_alone": 0.025, "in_the_pure_crystal": 2.7}, "1.5 THz": {"by_the_defects": 180, "by_their_bonds_alone": 0.18, "in_the_pure_crystal": 5.5}, "2 THz": {"by_the_defects": 4.8, "by_their_bonds_alone": 0.94, "in_the_pure_crystal": 6.9}, "3 THz": {"by_the_defects": 11, "by_their_bonds_alone": 67, "in_the_pure_crystal": 25}, "4 THz": {"by_the_defects": 57, "by_their_bonds_alone": 110, "in_the_pure_crystal": 40}, "6 THz": {"by_the_defects": 38, "by_their_bonds_alone": 56, "in_the_pure_crystal": 56}}}, "lowest_resonance": {"frequency_THz": 1.4}, "the_guest's_neighbours": [{"to": "4 P", "distance_Å": 2.38, "stretching_constant_eV_per_Å2": 1.9}, {"to": "6 Al", "distance_Å": 2.74, "stretching_constant_eV_per_Å2": 0.2}], "principal_stiffnesses_against_moving_that_atom_alone_eV_per_Å2": {"Ni": [1.2, 1.2, 1.2]}}, "HSE06": {"mean_conductivity_at_300_K_W_per_m_K": {"pure": 107, "1e17 per cm³": 107, "1e18 per cm³": 105, "1e19 per cm³": 97.3, "1e20 per cm³": 65.7, "1e21 per cm³": 24.5}, "defects_per_cm3_that_lower_it_by": {"a tenth": 1.2e+19, "half": 1.8e+20}, "with_1e20_defects_per_cm3": {"fall_at_300_K_percent": 39, "added_thermal_resistivity_at_300_K_m_K_per_kW": 5.9, "conductivity_at_300_K_with_part_of_the_scattering_W_per_m_K": {"the change of the bonds alone, as if the guest had no mass": 70.8}, "other_conductivities_W_per_m_K": {"at 200 K": {"pure": 194, "with_defects": 94.1}, "at 400 K": {"pure": 73.2, "with_defects": 50.5}, "at 600 K": {"pure": 44.3, "with_defects": 34.3}, "with boundaries that limit free paths to 20 nm, at 300 K": {"pure": 14.3, "with_defects": 12.3}, "with boundaries that limit free paths to 100 nm, at 300 K": {"pure": 36.7, "with_defects": 27.2}, "with boundaries that limit free paths to 1000 nm, at 300 K": {"pure": 75.0, "with_defects": 47.9}}, "below_which_half_of_the_heat_is_carried_by_relaxation_times_at_300_K": {"frequency_THz": {"pure": 3.2}, "free_path_nm": {"pure": 220}}, "mean_scattering_rates_of_phonons_at_300_K_per_ns": {"1 THz": {"by_the_defects": 1.6, "by_their_bonds_alone": 0.032, "in_the_pure_crystal": 2.7}, "1.5 THz": {"by_the_defects": 34, "by_their_bonds_alone": 0.24, "in_the_pure_crystal": 5.5}, "2 THz": {"by_the_defects": 4.3, "by_their_bonds_alone": 1.3, "in_the_pure_crystal": 6.8}, "3 THz": {"by_the_defects": 12, "by_their_bonds_alone": 110, "in_the_pure_crystal": 24}, "4 THz": {"by_the_defects": 57, "by_their_bonds_alone": 100, "in_the_pure_crystal": 42}, "6 THz": {"by_the_defects": 37, "by_their_bonds_alone": 54, "in_the_pure_crystal": 55}}}, "lowest_resonance": {"frequency_THz": 1.3}, "the_guest's_neighbours": [{"to": "4 P", "distance_Å": 2.39, "stretching_constant_eV_per_Å2": 1.8}, {"to": "6 Al", "distance_Å": 2.73, "stretching_constant_eV_per_Å2": 0.2}], "principal_stiffnesses_against_moving_that_atom_alone_eV_per_Å2": {"Ni": [1.1, 1.1, 1.1]}}, "PBEsol": {"mean_conductivity_at_300_K_W_per_m_K": {"pure": 84.3, "1e17 per cm³": 83.9, "1e18 per cm³": 81.4, "1e19 per cm³": 71.7, "1e20 per cm³": 45.8, "1e21 per cm³": 19.4}, "defects_per_cm3_that_lower_it_by": {"a tenth": 5e+18, "half": 1.3e+20}, "with_1e20_defects_per_cm3": {"fall_at_300_K_percent": 46, "added_thermal_resistivity_at_300_K_m_K_per_kW": 10, "conductivity_at_300_K_with_part_of_the_scattering_W_per_m_K": {"the change of the bonds alone, as if the guest had no mass": 68.0}, "other_conductivities_W_per_m_K": {"at 200 K": {"pure": 153, "with_defects": 65.8}, "at 400 K": {"pure": 57.6, "with_defects": 35.4}, "at 600 K": {"pure": 34.6, "with_defects": 24.2}, "with boundaries that limit free paths to 20 nm, at 300 K": {"pure": 12.0, "with_defects": 10.0}, "with boundaries that limit free paths to 100 nm, at 300 K": {"pure": 28.6, "with_defects": 19.9}, "with boundaries that limit free paths to 1000 nm, at 300 K": {"pure": 57.2, "with_defects": 31.8}}, "below_which_half_of_the_heat_is_carried_by_relaxation_times_at_300_K": {"frequency_THz": {"pure": 2.6}, "free_path_nm": {"pure": 310}}, "mean_scattering_rates_of_phonons_at_300_K_per_ns": {"1 THz": {"by_the_defects": 0.48, "by_their_bonds_alone": 0.014, "in_the_pure_crystal": 3.0}, "1.5 THz": {"by_the_defects": 18, "by_their_bonds_alone": 0.11, "in_the_pure_crystal": 6.0}, "2 THz": {"by_the_defects": 130, "by_their_bonds_alone": 0.62, "in_the_pure_crystal": 7.8}, "3 THz": {"by_the_defects": 42, "by_their_bonds_alone": 56, "in_the_pure_crystal": 37}, "4 THz": {"by_the_defects": 80, "by_their_bonds_alone": 78, "in_the_pure_crystal": 71}, "6 THz": {"by_the_defects": 48, "by_their_bonds_alone": 54, "in_the_pure_crystal": 87}}}, "lowest_resonance": {"frequency_THz": 1.8}, "the_guest's_neighbours": [{"to": "4 P", "distance_Å": 2.38, "stretching_constant_eV_per_Å2": 2.0}, {"to": "6 Al", "distance_Å": 2.74, "stretching_constant_eV_per_Å2": 0.3}], "principal_stiffnesses_against_moving_that_atom_alone_eV_per_Å2": {"Ni": [1.7, 1.7, 1.7]}}}, "agreement": "At 300 K, 1e20 of these defects per cm³ lower the mean conductivity by 40% in r²SCAN, 39% in HSE06 and 46% in PBEsol. So the methods roughly agree on the added resistivity, whose largest value is 1.70 times the smallest. The lowest resonance is at 1.4 THz in r²SCAN, 1.3 THz in HSE06 and 1.8 THz in PBEsol.", "structure": {"host": {"cell_in_Å": {"r²SCAN": {"a": 5.473}, "HSE06": {"a": 5.47}, "PBEsol": {"a": 5.471}}, "sites_in_r²SCAN": [["Al", "4a", 0.0, 0.0, 0.0], ["P", "4c", 0.25, 0.25, 0.25]], "starting_structure": "a measured one from the Crystallography Open Database"}, "the_guest's_place_in_r²SCAN_as_fractions_of_the_cell": [0.5, 0.0, 0.0], "nearby_atoms_in_r²SCAN_in_Å_from_the_guest_with_x_along_a_and_y_in_the_plane_of_a_and_b": [["Ni", 0.0, 0.0, 0.0], ["P", -1.38, 1.38, 1.38], ["P", 1.38, -1.38, 1.38], ["P", -1.38, -1.38, -1.38], ["P", 1.38, 1.38, -1.38], ["Al", -2.74, 0.0, 0.0], ["Al", 0.0, 2.74, 0.0], ["Al", 0.0, 0.0, 2.74], ["Al", 0.0, -2.74, 0.0], ["Al", 2.74, 0.0, 0.0], ["Al", 0.0, 0.0, -2.74]]}, "notes": {"on all the methods": ["These values are for this defect alone, spread at random, with no clusters or precipitates. The higher concentrations may be far more than the crystal can dissolve.", "Spin–orbit coupling is left out.", "In r²SCAN, the added resistivity at 1e20 per cm³ changes by 0.15% without the finest mesh of wavevectors, by relaxation times.", "The pure crystal's own force constants and scattering rates were calculated once beforehand, in 86 core-hours, which the runs below leave out."], "on r²SCAN": ["The guest is held so loosely that it would move by 0.23 Å (root mean square) along its softest direction at 300 K, against 0.08 Å in the pure crystal. Harmonic force constants describe that poorly, so these values are rough.", "Left free, it lost some of the symmetry of r²SCAN's structure in the small supercell, but gained under 1 meV by that. The single k-point lacks that symmetry too and is the likely cause, so it was relaxed again with the symmetry held, and that is the structure used."], "on HSE06": ["The guest is held so loosely that it would move by 0.24 Å (root mean square) along its softest direction at 300 K, against 0.08 Å in the pure crystal. Harmonic force constants describe that poorly, so these values are rough.", "Left free, it lost some of the symmetry of r²SCAN's structure in the small supercell, but gained under 1 meV by that. The single k-point lacks that symmetry too and is the likely cause, so it was relaxed again with the symmetry held, and that is the structure used."]}, "run_times": ["r²SCAN relaxation in VASP, 4 runs (65 to 217 atoms): 670 to 2,942 s each on 32 vCPUs (AMD EPYC, Intel Xeon).", "r²SCAN relaxation in VASP (65 atoms): 241 s on 16 vCPUs (AMD EPYC).", "r²SCAN force constants in VASP (65 atoms): 465 s on 16 vCPUs (AMD EPYC).", "the change in the force constants, and the supercell's stability, 4 runs: 1 to 2 s each on 4 vCPUs (AMD EPYC, Intel Xeon).", "r²SCAN force constants in VASP, 3 runs (217 atoms): 1,434 to 2,143 s each on 32 vCPUs (AMD EPYC, Intel Xeon).", "the T-matrix, and the Boltzmann equation in phono3py, 3 runs: 373 to 436 s each on 16 vCPUs (AMD EPYC).", "the scattering's phase shifts, for any resonances, 3 runs: 51 to 69 s each on 16 vCPUs (AMD EPYC).", "HSE06 relaxation in VASP, 2 runs (65 atoms): 1,513 to 1,619 s each on 16 vCPUs (AMD EPYC, Intel Xeon).", "HSE06 force constants in VASP (65 atoms): 5,364 s on 16 vCPUs (AMD EPYC).", "PBEsol relaxation in VASP (65 atoms): 75 s on 16 vCPUs (AMD EPYC).", "PBEsol force constants in VASP (65 atoms): 319 s on 16 vCPUs (AMD EPYC)."]}